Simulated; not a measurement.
{"formula": "TeSeO4", "space_group": "Cc", "property": "Pockels effect", "method": {"name": "r²SCAN perturbation theory for χ⁽²⁾, the Raman tensors, the Born charges and the vibrations at Γ, in a clamped cell at 0 K and at low optical frequency", "program": "The DFT code, with our own scripts for combining those by Veithen, Gonze and Ghosez's formula", "known_error": "The error of these figures isn't known, since our tests against measurement counted no such run."}, "notes": ["The values leave out spin–orbit coupling.", "The remaining notes are on the crystal's structure and ground state.", "The gap in r²SCAN is typically 20 to 30% too narrow, by our tests.", "With spin–orbit coupling a gap in r²SCAN is usually too narrow, so it needn't be nearer the real one than the gap without."], "caution": "Some of these results are doubtful; see the notes after them.", "structure": {"cell": {"a": 8.078, "b": 12.558, "c": 4.461, "beta": 123.4}, "sites": [["Te", "4a", 0, 0.1107, 0], ["Se", "4a", 0.0015, 0.3777, 0.2584], ["O", "4a", 0.1882, 0.3902, 0.1808], ["O", "4a", 0.3147, 0.1068, 0.3124], ["O", "4a", 0.4979, 0.4528, 0.885], ["O", "4a", 0.4988, 0.2544, 0.8238]], "relaxed_in": "r²SCAN", "starting_structure": "a measured one from the Crystallography Open Database"}, "values": {"largest_r_pm_per_V": null, "largest_n3r_pm_per_V": null, "largest_n3r_over_the_permittivity_along_the_field_pm_per_V": null}, "ground_state": {"method": "r²SCAN", "program": "dft", "energy_above_hull_meV_per_atom": 0, "magnetic_order": "none"}, "notes_on_the_results": {"notes": ["This run failed a check, so its figures are only in these notes, as calculated, and aren't given as values. A polar vibration, at 18 cm⁻¹, is too near zero to tell whether the crystal would distort, since for such a vibration a real frequency under 29 cm⁻¹ can't be told from an imaginary one. That vibration's kinetic energy is 75% O and 20% Se. The polar vibrations' springs are so weak, above all that of the one at 18 cm⁻¹, that an error of 0.06 eV/Å² in the force constants could change the result by more than a quarter.", "The electrons' response keeps r²SCAN's own gap, which is about 3.6 eV on its k-mesh, though a mesh can miss the band edges. The cell is clamped, as above its acoustic resonances, so the part that a piezoelectric strain adds is left out.", "r in pm/V, with its electrons' and its ions' parts in brackets, and x along a, y along b and z normal to both: r₁₁ = −67.3 (−1.90, −65.4), r₃₁ = +44.7 (+0.90, +43.8), r₁₃ = −41.3 (−0.18, −41.1), r₃₃ = +33.7 (+1.44, +32.3), r₅₁ = +13.6 (+0.30, +13.3), r₅₃ = +7.54 (+0.57, +6.98), and the other independent entries are smaller.", "The largest coefficient for any polarisation of the light and direction of the field is 80.8 pm/V, for light polarised at θ = 83° from z and φ = 180° from x, and a field at θ = 59° from z and φ = 0° from x. The clamped permittivity along that field is 196.", "Of that coefficient, taken as positive, the electrons give +1.80 pm/V and the ions +78.9. The ions' largest part comes from the vibration at 18 cm⁻¹ (+75.1 pm/V, with its kinetic energy 75% on O and 20% on Se). An error of 0.06 eV/Å² in the force constants could change the largest r by up to about 191 pm/V.", "The electrons' refractive index n at low frequency is 1.853 for light polarised along c; 2.084 along b; 2.289 at θ = 56° from z and φ = 0° from x (x lies along a, and z is normal to a and b). A field E changes the refractive index n by −n³rE/2.", "The product n³r reaches 761 pm/V, for light polarised at θ = 87° from z and φ = 0° from x, and a field at θ = 58° from z and φ = 0° from x. There n is 2.148 and r is 76.7 pm/V, of which the electrons give +1.64 pm/V and the ions +75.1. The ions' largest part comes from the vibration at 18 cm⁻¹ (+71.3 pm/V, with its kinetic energy 75% on O and 20% on Se). An error of 0.06 eV/Å² in the force constants could change the r in the largest n³r by up to about 182 pm/V.", "The ratio of n³r to the clamped permittivity along the field reaches 12.6 pm/V, for light polarised at θ = 88° from z and φ = 0° from x, and a field at θ = 42° from z and φ = 180° from x. There n is 2.141, the clamped permittivity is 11.5, and r is 14.7 pm/V, of which the electrons give +1.16 pm/V and the ions +13.5. The ions' largest part comes from the vibration at 18 cm⁻¹ (+11.5 pm/V, with its kinetic energy 75% on O and 20% on Se). An error of 0.06 eV/Å² in the force constants could change the r in the largest n³r over the permittivity by up to about 29.2 pm/V.", "The remaining notes are on the crystal's structure and ground state.", "The crystal's structure is within 0.1 Å of space group Ima2.", "The crystal's relaxation began in space group P1 with 12 atoms in the primitive cell, and ended within 0.03 Å of the higher symmetry of space group Cc."]}, "run_times": {"this_property": ["r²SCAN DFPT Raman tensors and χ⁽²⁾ with their ground state (12 atoms, 36 k-points, 640-point k-mesh for the field's response in a reduced basis): 48 min on 16 vCPUs (AMD EPYC).", "r²SCAN DFPT Γ-point phonons, permittivity and Born charges with their ground state (12 atoms, 45 k-points, 96-point k-mesh for the field's response in a reduced basis): 9.0 min on 16 vCPUs (AMD EPYC).", "r²SCAN DFPT Γ-point phonons with their ground state (12 atoms, 200 k-points): 26 min on 16 vCPUs (AMD EPYC).", "Together these used 22 vCPU-hours."]}}